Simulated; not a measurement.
{"formula": "Y2Co2Ru", "space_group": "C2/c", "property": "plasma frequency and Fermi velocity", "method": {"name": "r²SCAN", "program": "The DFT code and BoltzTraP2 26.3.1", "known_error": "In our tests on 28 metals, its plasma frequencies missed the measured ones by 13% in the median and were mostly too high, most of all in the magnets Fe and FeSn, at 1.7 and 2.6 times the measured."}, "notes": ["BoltzTraP2 interpolated the bands from 865 irreducible k-points. The sums over the Fermi surface are at 300 K, without spin–orbit coupling. The plasma frequency is Drude's, unscreened. All electrons are taken to have one mean free path λ, which isn't calculated. Correlations that make electrons heavier are left out.", "These are the figures of the magnetic order that is given, and can change much with that order.", "The remaining notes are on the crystal's structure and ground state.", "r²SCAN puts the magnetic metals Cr, Fe and Co too low in energy beside many of their compounds, so one that has been made can seem unstable, most of all where that element is among its competing phases.", "r²SCAN can give a metal moments that are too large, or that the real one lacks, and can choose the wrong order."], "caution": "The crystal's structure or ground state is in some doubt; see the notes after the results.", "values": {"plasma_frequency_eV": 2.49, "rms_fermi_velocity_1e5_m_per_s": 2.93, "resistivity_times_mean_free_path_1e-16_ohm_m2": 25.7, "lowest_plasma_frequency_eV": 2.33, "highest_plasma_frequency_eV": 2.6, "resistivity_times_mean_free_path_along_best_axis_1e-16_ohm_m2": 21.6, "resistivity_times_mean_free_path_along_worst_axis_1e-16_ohm_m2": 30.5, "spin_polarisation_of_current_percent": 8}, "structure": {"cell": {"a": 8.904, "b": 5.547, "c": 7.654, "beta": 102.45}, "sites": [["Y", "8f", 0.152, 0.1227, 0.1528], ["Co", "8f", 0.1335, 0.3662, 0.5013], ["Ru", "4e", 0, 0.6198, 0.25]], "relaxed_in": "r²SCAN", "starting_structure": "a calculated one from the Alexandria database"}, "ground_state": {"method": "r²SCAN", "program": "dft", "energy_above_hull_meV_per_atom": 64, "magnetic_order": "ferromagnetic"}, "notes_on_the_results": {"notes": ["The plasma frequency is 2.60 eV at 13° from [10−1], 2.53 at 4° from [101] and 2.33 along b, with a root mean square of 2.49.", "The resistivity times λ is 21.6 × 10⁻¹⁶ Ω m² at 18° from [10−1], 26.6 at 9° from [101] and 30.5 along b, with a harmonic mean of 25.7.", "The mean plasma frequency is 1.83 eV for the majority spin and 1.69 eV for the minority spin, which add in squares. In these sums the two spins have 0.19 and 0.32 states per eV and atom, with root-mean-square velocities of 3.55 and 2.50 × 10⁵ m/s. With one relaxation time, the current's spin polarisation is 8%, in favour of the majority spin.", "The remaining notes are on the crystal's structure and ground state.", "The ground state leaves out spin–orbit coupling, which is strong on Ru, and can change or remove the moments, and with them the order and any gap."]}, "run_times": {"this_property": ["r²SCAN single point with band energies, 6 runs (10 atoms, 540 k-points, spin-polarised): from 25 s (bands at 115 k-points) to 67 s (bands at 320 k-points) on 16 vCPUs (AMD EPYC), summing to 5.2 min.", "BoltzTraP2, band interpolation and Boltzmann transport, 3 runs (10 atoms): from 4 s (12 bands, 115 irreducible k-points) to 8 s (13 bands, 865 irreducible k-points) on 4 vCPUs (Intel Xeon), summing to 18 s.", "Together these used 85 vCPU-minutes."]}}